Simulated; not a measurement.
{"formula": "HgCdTeS", "space_group": "R3m", "property": "lattice thermal conductivity", "of": {"temperature_K": 300}, "method": {"name": "the phonons' Boltzmann equation with three-phonon, four-phonon and isotope scattering but none by electrons, and wave-like tunnelling between branches, on forces from r²SCAN+rVV10", "program": "The DFT code, phono3py 4.13 and FourPhonon 1.3, with our own scripts for the force constants", "known_error": "In our tests near 300 K, some in PBEsol, crystals that were too anharmonic for this method or had imaginary modes came out at 0.3 to 4 times the measured value."}, "notes": ["Hg and Cd are ordered here on sites with like surroundings, over which a real sample may mix them at random. The conductivity is the ordered model's. Scattering by disorder is left out, so the disordered alloy's may be several times lower, above all where it mixes unlike masses.", "The supercells' electrons are smeared by 0.2 eV, which weakens any anomaly that comes from the Fermi surface.", "Wavevectors q are in the reciprocal axes of the conventional cell.", "The values leave out spin–orbit coupling."], "caution": "Some of these results are doubtful; see the notes after them.", "values": {"conductivity_W_per_m_K": null}, "structure": {"cell": {"a": 4.377, "c": 21.51}, "sites": [["Hg", "3a", 0, 0, 0], ["Cd", "3a", 0, 0, 0.482], ["Te", "3a", 0, 0, 0.6137], ["S", "3a", 0, 0, 0.1185]], "relaxed_in": "r²SCAN+rVV10", "starting_structure": "a calculated one from the Alexandria database"}, "ground_state": {"method": "r²SCAN+rVV10", "program": "dft", "energy_above_hull_meV_per_atom": 85, "magnetic_order": "none"}, "notes_on_the_results": {"notes": ["The conductivity isn't settled, since at 300 K the calculated widths of its phonons are on average 10.3% of their frequencies, and we trust this perturbation theory only up to 8%. Without four-phonon scattering, whose calculated rates are unsure once they are so high, the mean width would be 5.9%. The fitted force constants give no imaginary phonon.", "The solution itself came to 0.69 W/(m K), as a mean over directions. That and the figures below may be far off, and count as no values. In our tests, crystals that were too anharmonic mostly came out at 0.4 to 0.9 times their measured conductivities, but CuI at 4 times. The force constants were fitted to the forces in 150 randomly displaced supercells, without the long-range forces of Born charges, which need a gap.", "By direction, the solution came to 0.85 W/(m K) in the plane of a and b, and 0.38 along c.", "In r²SCAN+rVV10 the crystal has no gap, or one of under 0.1 eV. Heat that electrons carry, which is most of a good metal's, is left out, and so is their scattering of phonons. In our test, InAs, InSb and black phosphorus, whose calculated gaps are under 0.1 eV, came within 13% of their measured conductivities. Cu, TiC and θ-TaN came within 15% of the lattice's part in published calculations that have that scattering, but W was 4 times as high. Al was about 2 to 3.5 times as high as published even without it. TiN, HfN, TaC and NbC, which were checked for their high values, were 4 to 9 times as high as published lattice parts.", "The heat capacity is 1.34 MJ/(m³ K). In displacements as large as classical thermal motion's, the cubic forces are 26% of the harmonic ones. The strongest bonds set that figure, which says little of a loosely held atom. Over all the modes, most of which carry little heat, the phonons' widths are on average 10.3% of their frequencies, and would be 5.9% without four-phonon scattering. Four-phonon collisions make 33% of the scattering of those that carry the heat.", "Half of the heat is carried by phonons below 55 cm⁻¹, and nine tenths below 94, in a spectrum that reaches 262 and whose widest gap runs from 155 to 210. Half is carried by free paths of over 5.1 nm, in modes that hold 4.8% of the heat capacity. Half is carried by phonons that are faster than 1.3 km/s, and half by those that live longer than 3.3 ps. These medians follow whichever modes still carry the heat, so more scattering can raise them. Those figures are of the mean over directions. In the worst one, half of the heat is carried by modes that hold 2.2% of the heat capacity, and the carriers' velocities have a median component that way of 0.79 km/s, and their lifetimes a median of 2.7 ps. In the best, those are 2.9%, 1.1 km/s and 3.4 ps.", "By frequency, in steps of 20 cm⁻¹ from zero, the shares of the heat are 13, 16, 29, 23, 12 and 4%, with 4% above 120. By branch, counted from the lowest at each wavevector, the first 6 carry 8, 7, 9, 25, 39 and 8%, and the other 6 together 4%.", "These are the 8 modes with the largest shares of the heat on this mesh of 3,249 wavevectors, each with its number of equivalent wavevectors, its frequency, speed and lifetime, and their joint share: branch 2 at q = (1/19, 0, 0), ×6, 7 cm⁻¹, 1.4 km/s, 35 ps, 1.3%; branch 5 at q = (1/19, 3/19, 1/3), ×12, 64 cm⁻¹, 2.9 km/s, 4.3 ps, 0.9%; branch 1 at q = (1/19, 0, 0), ×6, 6 cm⁻¹, 1.4 km/s, 25 ps, 0.8%; branch 5 at q = (3/19, 1/19, 0), ×12, 62 cm⁻¹, 2.8 km/s, 4.2 ps, 0.8%; branch 5 at q = (1/19, 2/19, 2/3), ×12, 55 cm⁻¹, 3.0 km/s, 3.7 ps, 0.8%; branch 5 at q = (1/19, 3/19, 2/3), ×12, 68 cm⁻¹, 2.8 km/s, 4.2 ps, 0.8%; branch 5 at q = (2/19, 2/19, 1/3), ×12, 60 cm⁻¹, 2.8 km/s, 4.1 ps, 0.8%; branch 5 at q = (1/19, 2/19, 1/3), ×12, 51 cm⁻¹, 3.1 km/s, 3.0 ps, 0.7%. The modes nearest Γ also stand for the longer waves that the mesh misses, so their shares, and those of the lowest frequencies, depend on the mesh. The four-phonon rates are sampled at random, so the lifetime and share of a mode that is scattered mostly that way can be far off.", "It would be 58% higher without four-phonon scattering, 1% higher with one isotope of each element, and 3% lower by relaxation times, which treat every collision as resisting the flow. Tunnelling between modes gives 14% of it, or 0.10 W/(m K), which is left out of the shares of the heat above. In grains of 100 nm, whose walls scatter every phonon, it is 0.66 W/(m K), or 96% as much. Of the heat in those grains, tunnelling aside, half is carried below 55 cm⁻¹ and nine tenths below 95, and the lowest three branches carry 24%. With the bulk crystal's tunnelling, the conductivity within such a grain is 0.81 W/(m K) along a, 0.81 along b and 0.36 along c. Tunnelling isn't calculated again for the mean values without four-phonon scattering, with one isotope of each element and in grains, but is held at 0.10 W/(m K).", "By the fitted force constants, the lowest optical mode at Γ is 21 cm⁻¹, moving the atoms mostly perpendicular to c, with 56% of its kinetic energy on Cd, 25% on Hg and 13% on S; and the lowest mode of the waves that double the cell, at q = (0, 1/2, 1), is 1 cm⁻¹, moving the atoms mostly perpendicular to c, with 73% of its kinetic energy on Hg and 27% on Te. Under 40 cm⁻¹ the fit can be off by tens of cm⁻¹, and can hide a weak instability.", "At 300 K its phonons are strongly damped. Heat then also shifts their frequencies, which is left out, and can change the value by a third or more.", "Its harmonic spectrum, by frozen waves, leaves it unsettled whether any mode is imaginary. The lowest came out at 4i cm⁻¹ at q = (0, 1/2, 1).", "The remaining notes are on the crystal's structure and ground state.", "The ground state's bands, in r²SCAN+rVV10, touch or overlap only slightly, and that functional can close a real gap."]}, "run_times": {"this_property": ["Drawing of randomly displaced supercells: 1 s on 4 vCPUs (AMD EPYC).", "r²SCAN+rVV10 single point, 154 runs: from 10 s (16 atoms, 3×3×3 k-mesh) to 50 s (32 atoms, 60 k-points) on 16 vCPUs (AMD EPYC), summing to 61 min.", "phono3py and FourPhonon, phonon Boltzmann transport with three-phonon scattering and randomly sampled four-phonon processes, after a fit of force constants to given forces (4 atoms, 3,249 three-phonon q-points): 2.1 min on 16 vCPUs (Intel Xeon).", "Together these used 17 vCPU-hours."]}}